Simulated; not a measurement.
{"subject": "Diffusion of one In adatom on monolayer h-BN", "series": ["Adatoms on monolayer h-BN, in which the adatom changes", "In adatoms on free-standing monolayers, in which the monolayer changes"], "substrate": "The cell has B₂₅N₂₅ and one adatom, in 12.50 × 12.50 Å at 60°, and is 15.5 Å high. The sheet is free-standing, with no atom held, and its unstrained r²SCAN+rVV10 lattice constant is 2.499 Å. The clean slab was relaxed in each semilocal method, also from one random shake, which found nothing lower by over 0.02 eV.", "method": {"r²SCAN+rVV10": "Plane-wave PAW in the DFT code, with a cutoff of 510 eV (the middle of a smooth one), 2 × 2 k-points centred on Γ, Gaussian smearing of 0.01 eV extrapolated to zero, and a dipole correction. Spin is collinear, with a free moment. Each site and saddle is converged to 0.03 eV/Å on DFT's own forces, and each saddle's DFT curvature along its path is negative or nearly zero, unless a doubt says otherwise. Forces had an SCF tolerance of 1e-6 eV an atom, which is looser than the default. Each energy had the default, and the program's search for lower electronic states.", "rev-vdW-DF2": "Converged in the same way at its own lattice constant (+0.4%), with a cutoff of 510 eV. r²SCAN+rVV10's points didn't give its barriers, so it had a search of its own, from those paths.", "PBEsol": "Converged in the same way at its own lattice constant (+0.2%), with a cutoff of 510 eV. r²SCAN+rVV10's points didn't give its barriers, so it had a search of its own, from those paths.", "HSE06+D3(BJ)": "Single points on r²SCAN+rVV10's structures, at 510 eV, with the search for lower electronic states. D3 has its published weights, under which its coefficients can jump along a path, so the barriers are HSE06's without it. Only each route's highest saddle was repeated.", "search": "The learned potential PET-MAD-S v1.6.0 and then PET-OMAD-S v1.0.0, corrected to this case's 174 r²SCAN+rVV10 points, proposed the structures. From 6 unlike places it found 4 sites and traced 4 paths between sites. Exchange with the surface's atoms isn't covered. Every energy here is DFT's, but which sites a saddle joins, and the stability of each point in other directions, rest on that corrected potential.", "left_out": "The energies have no zero-point or thermal part, and no spin–orbit coupling. The cell is neutral, and the surface has no defects but those named."}, "known_errors": ["Against 87 measured barriers on flat faces, mostly of metals, r²SCAN+rVV10's median error is 26% (0.08 eV), more often too high than too low, which misses our mark of 20%. Between cases that share an adatom or a substrate and differ by over 0.1 eV, it has the right order in 169 of 186 pairs, with a mean error of 47% of the mean difference. The measurements have errors too, and those of different laboratories sometimes differ severalfold. Only 9 of them aren't on metals (Ge(001), Si(001), TiO2(110), graphene), and there the median error is 31% (0.09 eV), or 26% in PBEsol.", "Against 26 measured adsorption energies of metal atoms, nearly all on metals, r²SCAN+rVV10's median error is 26% (0.53 eV; always guessing the measured median gives 15%), and it binds too strongly in 21. That misses our mark of 10%.", "A harder search from other starts, begun on another potential, was made for 10 random cases of this sort. It changed 1 of 8 barriers by over 0.03 eV (+0.03 eV), and 1 more had a value in only one of the searches. Rearranged structures are only met by chance, and it met one over 0.1 eV below the usual search's lowest in none of those cases. In one its lowest site was 0.4 eV (15%) higher.", "In 5 random cases on sheets, a wider cell changed barriers by a mean of 0.01 eV (2% of their mean size) and at most 0.02 eV, and adsorption energies by a mean of 0.03 eV (1% of their mean size) and at most 0.08 eV. In 1 case the larger cell gave no barrier."], "meanings": "An adsorption energy is from the clean slab and the free atom, and is negative where the atom binds. A barrier for hopping is the highest saddle on the lowest route that was found from the adatom's lowest site to a copy of it, less that site's energy. A structure counts as rearranged, and not as a site, if an atom of the slab has left its place, or if the adatom lies over 2 Å below where it would touch the slab from above (by covalent radii).", "energies_eV": {"barrier for hopping, in the easiest direction": {"PBEsol": 0.015}, "adsorption energy": {"r²SCAN+rVV10": -0.32, "rev-vdW-DF2": -0.294, "PBEsol": -0.219, "HSE06+D3(BJ)": -0.417}}, "not_found": ["r²SCAN+rVV10 has no barrier for hopping in the easiest direction, as it didn't converge on a saddle at the top of the path.", "rev-vdW-DF2 has no barrier for hopping in the easiest direction, as it didn't converge on a saddle at the top of the path."], "agreement_between_methods": ["The adsorption energy spans 0.198 eV among these 4 methods, or 63% of their mean size.", "They agree on the sign of each energy that more than one of them gives."], "rates_per_second": {"about": "At 25, 100, 250 and 400 °C, for crossing one copy of that saddle from the site that its barrier counts from, by transition-state theory with no tunnelling or recrossing. The prefactors haven't been checked against measurements, and an error of 0.1 eV in a barrier changes a rate 49-fold at 25 °C and 5.6-fold at 400 °C.", "hopping, in the easiest direction": {"prefactor": "6.2e12, 7.8e12, 1.1e13, 1.4e13 (assumed to be kT/h, so these rates may be tenfold off or more)", "note": "The barrier is under 3 kT from 25 °C in PBEsol. The motion is then no longer by separate hops, and the rate is only a scale.", "PBEsol": "3.5e12, 4.9e12, 7.8e12, 1.1e13"}}, "sites_and_saddles_in_r²SCAN+rVV10": {"lowest site": {"place": "0.3 Å from the site above N", "nearest_neighbours_A": "1 N at 2.99, 2 B at 3.28, 1 B at 3.50", "height_over_the_clean_slab's_outermost_atom_A": 3.02, "most_displaced_atom_of_the_slab": "N, by 0.06 Å", "adatom's_Bader_charge_e": 0.06, "adatom's_Hirshfeld_moment_muB": 0.81, "cell's_moment_muB": 1.0, "highest_filled_and_lowest_empty_level_at_the_sampled_k_points_from_the_vacuum_eV": {"r²SCAN+rVV10": [-3.0, -2.44], "HSE06+D3(BJ)": [-3.1, -2.17]}, "atoms_around_the_adatom_A": "In 0.00 0.00 0.00; N 0.30 -0.17 -2.97; B -0.95 -0.90 -3.00; B 0.31 1.28 -3.00; B 1.56 -0.90 -3.00; N -2.20 -0.17 -3.01; N -0.95 1.99 -3.01; B -2.20 1.27 -3.01; N -0.95 -2.34 -3.05; N 1.56 2.00 -3.05; N 1.55 -2.34 -3.01; N 2.80 -0.17 -3.01"}, "other site 1": {"energy_over_the_lowest_site_eV": 0.012, "place": "0.5 Å from a hexagon's centre", "nearest_neighbours_A": "1 B at 3.14, 2 N at 3.22, 1 B at 3.49, 1 B at 3.50", "height_over_the_clean_slab's_outermost_atom_A": 3.01, "most_displaced_atom_of_the_slab": "N, by 0.06 Å", "adatom's_Bader_charge_e": 0.06, "adatom's_Hirshfeld_moment_muB": 0.81, "cell's_moment_muB": 1.0, "highest_filled_and_lowest_empty_level_at_the_sampled_k_points_from_the_vacuum_eV": {"r²SCAN+rVV10": [-2.98, -2.33]}, "atoms_around_the_adatom_A": "In 0.00 0.00 0.00; B -0.78 0.45 -3.01; N 0.47 1.16 -2.97; N -0.77 -1.00 -2.97; B 1.73 0.44 -3.00; B 0.48 -1.72 -3.00; N 1.73 -1.00 -3.05; N -2.03 1.17 -3.07; B 0.47 2.61 -2.99; B -2.03 -1.72 -2.98"}}, "in_the_other_searches": {"rev-vdW-DF2": {"lowest site": {"place": "0.3 Å from the site above N", "nearest_neighbours_A": "1 N at 3.04, 2 B at 3.32, 1 B at 3.55", "size_of_the_adatom's_moment_muB": 0.79}}, "PBEsol": {"lowest site": {"place": "0.5 Å from the site above N", "nearest_neighbours_A": "1 N at 2.86, 1 B at 3.12, 1 B at 3.13, 1 B at 3.47", "size_of_the_adatom's_moment_muB": 0.74}, "saddle of the easiest hop": {"place": "0.6 Å from a hexagon's centre", "nearest_neighbours_A": "1 B at 2.99, 1 N at 3.02, 1 N at 3.18, 1 B at 3.34, 1 B at 3.49", "size_of_the_adatom's_moment_muB": 0.76}}}, "clean_surface": {"band_edges_on_a_Γ_centred_3x3_mesh_from_the_vacuum_eV": {"r²SCAN+rVV10": [-6.04, -0.84], "HSE06+D3(BJ)": [-6.57, -0.9]}, "the_same_at_the_k_points_of_the_adatom's_runs,_which_can_miss_the_edges": {"r²SCAN+rVV10": [-6.23, -0.84], "HSE06+D3(BJ)": [-6.77, -0.9]}}, "free_atom": {"moment_muB": {"r²SCAN+rVV10": 1.0, "rev-vdW-DF2": 1.0, "PBEsol": 1.0, "HSE06+D3(BJ)": 1.0}}, "run_times": ["r²SCAN+rVV10 scan of a sheet's lattice constant in the DFT code (2 atoms): 7 s on 8 vCPUs (AMD EPYC).", "r²SCAN+rVV10 relaxation of a clean slab (50 atoms): 38 s on 16 vCPUs (AMD EPYC).", "search for sites and paths on the learned potential PET-MAD-S v1.6.0 (51 atoms): 78 s on 8 vCPUs (AMD EPYC).", "r²SCAN+rVV10 single points that steer the search in the DFT code, 7 runs (51 atoms): 11 to 20 s each on one H100.", "search for sites and paths on the learned potential PET-OMAD-S v1.0.0, corrected to the DFT points so far, 28 runs (51 atoms): 96 to 502 s each on 8 vCPUs (AMD EPYC, Intel Xeon).", "r²SCAN+rVV10 points that settle a minimum, and its search for lower states, in the DFT code, 9 runs (51 atoms): 43 to 216 s each on one H100.", "r²SCAN+rVV10 points that settle a saddle, and its search for lower states, in the DFT code, 8 runs (51 atoms): 48 to 202 s each on one H100.", "r²SCAN+rVV10 single point of a clean slab, with the search for lower states, in the DFT code (50 atoms): 35 s on 16 vCPUs (AMD EPYC).", "r²SCAN+rVV10 states of a free atom in the DFT code (1 atoms): 201 s on 8 vCPUs (AMD EPYC).", "r²SCAN+rVV10 single point of a clean slab, for its band edges, in the DFT code (50 atoms): 6 s on one H200.", "rev-vdW-DF2 scan of a sheet's lattice constant in the DFT code (2 atoms): 8 s on 8 vCPUs (AMD EPYC).", "rev-vdW-DF2 relaxation of a clean slab, 2 runs (50 atoms): 7 to 60 s each on 16 vCPUs (AMD EPYC).", "rev-vdW-DF2 single point of a clean slab, with the search for lower states, in the DFT code (50 atoms): 23 s on 16 vCPUs (AMD EPYC).", "rev-vdW-DF2 states of a free atom in the DFT code (1 atoms): 142 s on 8 vCPUs (AMD EPYC).", "rev-vdW-DF2 points that settle a minimum, and its search for lower states, in the DFT code, 10 runs (51 atoms): 37 to 117 s each on one H100.", "rev-vdW-DF2 single points that steer the search in the DFT code, 5 runs (51 atoms): 11 to 22 s each on one H100.", "rev-vdW-DF2 points that settle a saddle, and its search for lower states, in the DFT code, 13 runs (51 atoms): 36 to 142 s each on one H100.", "PBEsol scan of a sheet's lattice constant in the DFT code (2 atoms): 7 s on 8 vCPUs (AMD EPYC).", "PBEsol relaxation of a clean slab, 2 runs (50 atoms): 7 to 28 s each on 16 vCPUs (AMD EPYC).", "PBEsol single point of a clean slab, with the search for lower states, in the DFT code (50 atoms): 20 s on 16 vCPUs (AMD EPYC).", "PBEsol states of a free atom in the DFT code (1 atoms): 118 s on 8 vCPUs (AMD EPYC).", "PBEsol points that settle a minimum, and its search for lower states, in the DFT code, 3 runs (51 atoms): 29 to 66 s each on one H100.", "PBEsol single points that steer the search in the DFT code, 5 runs (51 atoms): 10 to 20 s each on one H100.", "PBEsol points that settle a saddle, and its search for lower states, in the DFT code, 4 runs (51 atoms): 37 to 198 s each on one H100.", "HSE06+D3(BJ) single point of a clean slab, with the search for lower states, in the DFT code (50 atoms): 27 s on one H200.", "HSE06+D3(BJ) states of a free atom in the DFT code (1 atoms): 234 s on 8 vCPUs (AMD EPYC).", "HSE06+D3(BJ) single point of a clean slab, for its band edges, in the DFT code (50 atoms): 14 s on one H200.", "HSE06+D3(BJ) single points, with the search for lower states, in the DFT code (51 atoms): 27 s on one H100."]}